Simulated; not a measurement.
{"formula": "Na4FeO4", "space_group": "P-1", "property": "relaxed structure and formation energy", "method": {"name": "r²SCAN", "program": "dft", "known_error": "On oxides and halides in our tests, it missed measured formation enthalpies by 0.07 eV per atom and volumes by 1% on average."}, "notes": ["A learned potential took the relaxation's first steps, and DFT finished it. No distortion of lower symmetry was looked for, except any that an order of spins or orbitals brings, so the crystal may be unstable against one.", "The hull is built from a list of measured and predicted phases of these elements, in the same method. Most of those were relaxed by a learned potential and then loosely by DFT, which in a few left the potential's cell as it was.", "In our tests the cohesive energies of 22 transition metals missed by 0.4 eV per atom on average, and a compound carries its elements' errors in proportion.", "A label such as Na1 counts that element's sites, in the structure's order.", "The formation energy is relative to bcc Na, ferromagnetic bcc Fe and O₂ molecules.", "Our list of phases has no other structure of this formula, so none was compared.", "Its gap is called direct or indirect in the zone of the magnetic cell, which is twice as large as the crystal's primitive cell and folds its bands.", "r²SCAN can choose the wrong magnetic order, or give one to a crystal that really has none."], "caution": "Some of these results are doubtful; see the notes after them.", "structure": {"cell": {"a": 5.715, "b": 5.725, "c": 8.113, "alpha": 72.37, "beta": 88.15, "gamma": 69.59}, "sites": [["Na", "2i", 0.2088, 0.0972, 0.3653], ["Na", "2i", 0.2277, 0.7529, 0.1638], ["Na", "2i", 0.2635, 0.2991, 0.9821], ["Na", "2i", 0.2771, 0.4528, 0.5672], ["Fe", "2i", 0.2793, 0.9093, 0.7479], ["O", "2i", 0.0306, 0.1885, 0.6157], ["O", "2i", 0.0971, 0.7459, 0.8898], ["O", "2i", 0.4736, 0.068, 0.7981], ["O", "2i", 0.4944, 0.3375, 0.3243]], "relaxed_in": "r²SCAN", "before_relaxation": {"source": "a measured one from the Crystallography Open Database", "space_group": "P-1", "cell": {"a": 5.762, "b": 5.762, "c": 8.243, "alpha": 71.97, "beta": 87.88, "gamma": 69.34}, "sites": [["Na", "2i", 0.2129, 0.0939, 0.3694], ["Na", "2i", 0.2298, 0.7479, 0.1658], ["Na", "2i", 0.2657, 0.292, 0.9835], ["Na", "2i", 0.28, 0.4502, 0.5679], ["Fe", "2i", 0.2786, 0.9083, 0.7482], ["O", "2i", 0.0282, 0.1901, 0.6164], ["O", "2i", 0.0979, 0.7429, 0.8938], ["O", "2i", 0.4729, 0.063, 0.7998], ["O", "2i", 0.4969, 0.335, 0.3292]]}}, "values": {"formation_energy_eV_per_atom": -1.635, "energy_above_hull_meV_per_atom": 0, "cohesive_energy_eV_per_atom": 3.89, "band_gap_eV": 1.11, "gap_is_direct": false, "least_direct_gap_eV": 1.12, "density_g_per_cm3": 2.98, "volume_Å3_per_atom": 13.13, "magnetic_order": "antiferromagnetic", "kind_of_order_is_decided_in_this_method": true, "net_moment_μB_per_formula_unit": 0.0, "dimensions_of_bonding": 3, "is_polar": false, "nearest_neighbours_Å": {"Fe–O": 1.78, "Na–O": 2.28}, "neighbours": {"Na1": "6 O (5 at 2.31 to 2.48 and 1 at 2.99 Å), 1 Na at 2.89 Å and 3 Fe (1 at 2.95, 1 at 2.98 and 1 at 3.03 Å) [2 more Na at 3.02 to 3.10 Å]", "Na2": "5 O (4 at 2.31 to 2.38 and 1 at 2.73 Å) [distorted NaO₅ trigonal bipyramid]", "Na3": "4 O at 2.28 to 2.36 Å [NaO₄, with angles of 84 to 144°]", "Na4": "5 O at 2.31 to 2.43 Å [distorted NaO₅ square pyramid]", "Fe": "4 O (1 at 1.78, 2 at 1.79 and 1 at 1.80 Å) [FeO₄, with angles of 99 to 129°]", "O1 and O2": "1 Fe at 1.79 to 1.80 Å and 5 Na at 2.28 to 2.73 Å", "O3": "1 Fe at 1.78 Å and 5 Na at 2.31 to 2.36 Å", "O4": "1 Fe at 1.79 Å and 5 Na (4 at 2.32 to 2.43 and 1 at 2.99 Å)"}, "lowest_mixture_of_other_formulas": [{"formula": "Na8Fe2O7", "space_group": "P2_1/c", "share_of_atoms": 0.472, "formation_energy_eV_per_atom": -1.623, "structure_is_from": "the Materials Project"}, {"formula": "Na3FeO4", "space_group": "C2/m", "share_of_atoms": 0.444, "formation_energy_eV_per_atom": -1.619, "structure_is_from": "the Materials Project"}, {"formula": "Na2O", "space_group": "Fm-3m", "share_of_atoms": 0.083, "formation_energy_eV_per_atom": -1.356, "structure_is_from": "the Materials Project"}], "energy_above_that_mixture_meV_per_atom": -35}, "measured": ["Measured at an unlisted temperature: a = 5.762 Å, b = 5.762 Å, c = 8.243 Å, α = 71.97°, β = 87.88° and γ = 69.34° (Angew. Chem. Int. ed. 39, 4162, 2000; COD 1522158). The relaxed volume is 2.6% smaller. In the measured cell, the relaxed fractional coordinates put every atom within 0.04 Å of its measured place.", "The measured magnetic order is antiferromagnetic, collinear, with a doubled cell, at 2 K, by neutron diffraction, on a powder (Jeannot et al., Journal of Solid State Chemistry, 2002).", "The measured ordered moment of its Fe atoms is 3.36 ± 0.12 μB, at 2 K, by neutron diffraction, on a powder (Jeannot et al., Journal of Solid State Chemistry, 2002).", "The measured Néel temperature is 16 K, on a powder (Jeannot et al., Journal of Solid State Chemistry, 2002).", "The measured quadrupole splitting of its Fe atoms is 0.41 mm/s, at 295 K, by Mössbauer spectroscopy, on a powder (Jeannot et al., Journal of Solid State Chemistry, 2002).", "A real order can be non-collinear, or repeat over a longer distance than any of the few arrangements that are calculated.", "An ordered moment that is measured by neutrons includes the orbital part, and in an antiferromagnet is lowered by zero-point fluctuations of the spins, while a calculated one is the spin within a sphere.", "Measured: volume 13.48 Å³/atom (diffraction)."], "notes_on_the_results": {"notes": ["The relaxed crystal is itself among the listed phases, one from the Materials Project, and the Materials Project or the COD lists a sample in its space group.", "Without a U, the gap in r²SCAN of a compound with moments on an open d shell can be several times too narrow."]}, "run_times": {"relaxation_and_ground_state": ["r²SCAN single point, 26 runs: from 6 s (18 atoms, 90 k-points, light settings) to 2.2 min (36 atoms, 96 k-points, spin-polarised) on 16 vCPUs, summing to 21 min.", "r²SCAN relaxation (18 atoms, 90 k-points, spin-polarised, 8 steps): 4.9 min on 16 vCPUs (Intel Xeon).", "r²SCAN single point with band energies, 2 runs (36 atoms, 96 k-points, spin-polarised): 43 s (bands at 40 k-points) and 2.4 min (bands at 90 k-points) on 16 vCPUs.", "Together these used 7.7 vCPU-hours."]}}